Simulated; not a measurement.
{"formula": "Sc4TiN5", "space_group": "I4/mmm", "property": "shifts of the vibrations at Γ with pressure", "method": {"name": "harmonic modes at Γ, from force constants by perturbation theory in r²SCAN, in cells with 2% less and more volume, with the shape and atoms relaxed", "program": "The DFT code, with our own scripts for the modes and their slopes", "known_error": "In our only test on a metal, Sb, the slope was nearly twice the measured one, while in 14 insulators without moments, half of 62 measured slopes, all under 10 cm⁻¹ per GPa, were met within 0.4."}, "notes": ["A Grüneisen parameter is −d ln ν/d ln V, and a slope is that times the frequency over the bulk modulus, both at zero pressure and 0 K.", "In our tests, two codes' Grüneisen parameters differed by up to 0.15 for lines above 170 cm⁻¹, and mostly by up to 0.4 for those from 90 to 150, and none under 90 was compared. For a line near 90 cm⁻¹ that pressure softens fast, they were −5.9 and −4.4.", "In our tests on 20 non-magnetic metals in r²SCAN, 1.5 times the k-points along each axis changed the highest line's Grüneisen parameter by 3% or less in 18, and by 10 and 14% in the other two.", "The k-points can move a metal's low modes far: in our tests a denser mesh raised one by half in one metal, and made a large imaginary one real in another."], "caution": "Some of these results are doubtful; see the notes after them.", "values": {"highest_mode_slope_cm-1_per_GPa": 3.0, "highest_mode_gruneisen_parameter": 1.07, "least_gruneisen_parameter_of_modes_from_50_cm-1": 0.53, "modes": [{"frequency_cm-1": 167, "symmetry": "Eu", "allowed_in": "infrared", "gruneisen_parameter": 0.7, "slope_cm-1_per_GPa": 0.6, "kinetic_energy_and_motion": "Sc 50%, Ti 37%"}, {"frequency_cm-1": 175, "symmetry": "Eg", "allowed_in": "Raman", "gruneisen_parameter": 0.53, "slope_cm-1_per_GPa": 0.4, "kinetic_energy_and_motion": "Sc 87%"}, {"frequency_cm-1": 229, "symmetry": "A2u", "allowed_in": "infrared", "gruneisen_parameter": 2.55, "slope_cm-1_per_GPa": 2.6, "kinetic_energy_and_motion": "Sc 59%, Ti 30%"}, {"frequency_cm-1": 253, "symmetry": "Eu", "allowed_in": "infrared", "gruneisen_parameter": 2.27, "slope_cm-1_per_GPa": 2.6, "kinetic_energy_and_motion": "Sc 50%, Ti 45%"}, {"frequency_cm-1": 263, "symmetry": "A1g", "allowed_in": "Raman", "gruneisen_parameter": 2.02, "slope_cm-1_per_GPa": 2.4, "kinetic_energy_and_motion": "Sc 88%"}, {"frequency_cm-1": 264, "symmetry": "Eg", "allowed_in": "Raman", "gruneisen_parameter": 1.2, "slope_cm-1_per_GPa": 1.4, "kinetic_energy_and_motion": "Sc 96%"}, {"frequency_cm-1": 330, "symmetry": "A2u", "allowed_in": "infrared", "gruneisen_parameter": 2.43, "slope_cm-1_per_GPa": 3.6, "kinetic_energy_and_motion": "Ti 49%, Sc 38%; stretches Ti–N and Sc–N"}, {"frequency_cm-1": 335, "symmetry": "A1g", "allowed_in": "Raman", "gruneisen_parameter": 2.51, "slope_cm-1_per_GPa": 3.7, "kinetic_energy_and_motion": "Sc 93%"}, {"frequency_cm-1": 346, "symmetry": "Eu", "allowed_in": "infrared", "gruneisen_parameter": 2.33, "slope_cm-1_per_GPa": 3.6, "kinetic_energy_and_motion": "N 85%; stretches Ti–N"}, {"frequency_cm-1": 394, "symmetry": "A2u", "allowed_in": "infrared", "gruneisen_parameter": 2.19, "slope_cm-1_per_GPa": 3.8, "kinetic_energy_and_motion": "N 70%, Sc 30%; stretches Sc–N"}, {"frequency_cm-1": 415, "symmetry": "Eu", "allowed_in": "infrared", "gruneisen_parameter": 2.35, "slope_cm-1_per_GPa": 4.3, "kinetic_energy_and_motion": "N 81%, Sc 19%; stretches Sc–N"}, {"frequency_cm-1": 428, "symmetry": "Eg", "allowed_in": "Raman", "gruneisen_parameter": 2.16, "slope_cm-1_per_GPa": 4.1, "kinetic_energy_and_motion": "N 91%; stretches Sc–N"}, {"frequency_cm-1": 456, "symmetry": "Eg", "allowed_in": "Raman", "gruneisen_parameter": 1.93, "slope_cm-1_per_GPa": 3.9, "kinetic_energy_and_motion": "N 92%; stretches Sc–N"}, {"frequency_cm-1": 470, "symmetry": "Eu", "allowed_in": "infrared", "gruneisen_parameter": 1.74, "slope_cm-1_per_GPa": 3.6, "kinetic_energy_and_motion": "N 92%; stretches Sc–N"}, {"frequency_cm-1": 518, "symmetry": "A1g", "allowed_in": "Raman", "gruneisen_parameter": 1.24, "slope_cm-1_per_GPa": 2.9, "kinetic_energy_and_motion": "N 87%"}, {"frequency_cm-1": 562, "symmetry": "A2u", "allowed_in": "infrared", "gruneisen_parameter": 1.03, "slope_cm-1_per_GPa": 2.6, "kinetic_energy_and_motion": "N 91%"}, {"frequency_cm-1": 576, "symmetry": "A1g", "allowed_in": "Raman", "gruneisen_parameter": 1.0, "slope_cm-1_per_GPa": 2.6, "kinetic_energy_and_motion": "N 93%; stretches Sc–N"}, {"frequency_cm-1": 636, "symmetry": "A2u", "allowed_in": "infrared", "gruneisen_parameter": 1.07, "slope_cm-1_per_GPa": 3.0, "kinetic_energy_and_motion": "N 91%; stretches Sc–N"}], "bulk_modulus_GPa": 225, "percent_change_of_axes_for_1_percent_of_volume": {"a": 0.33, "c": 0.34}}, "structure": {"cell": {"a": 3.143, "c": 22.159}, "sites": [["Sc", "4e", 0, 0, 0.1994], ["Sc", "4e", 0, 0, 0.4021], ["Ti", "2a", 0, 0, 0], ["N", "2b", 0, 0, 0.5], ["N", "4e", 0, 0, 0.0952], ["N", "4e", 0, 0, 0.3009]], "relaxed_in": "r²SCAN", "starting_structure": "a calculated one from the Alexandria database"}, "ground_state": {"method": "r²SCAN", "program": "dft", "energy_above_hull_meV_per_atom": 15, "magnetic_order": "none"}, "notes_on_the_results": {"notes": ["If it's really a metal, free electrons largely hide the infrared lines.", "A separate calculation of its harmonic spectrum, by frozen waves, found no imaginary mode at its own wavevectors."]}, "run_times": {"this_property": ["r²SCAN relaxation in a fixed cell, 5 runs (10 atoms, 1,024 k-points): from 5 s to 15 s (both of those: 3 steps) on 16 vCPUs, summing to 47 s.", "r²SCAN DFPT Γ-point phonons with their ground state, 3 runs (10 atoms, 1,024 k-points): 16 to 39 min each on 16 vCPUs (Intel Xeon), summing to 90 min.", "Together these used 24 vCPU-hours."]}}